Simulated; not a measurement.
{"material": "amorphous SiO₂/largely crystalline HfO₂ with an oxide layer of 75% Ag and 25% C", "family": "dipole layers between amorphous silica and largely crystalline hafnia", "design": {"dopant": "C", "codopant": "Ag", "share": 75}, "added_cations_1e14_per_cm2": {"Ag": 5.44, "C": 1.81}, "method": "Learned potentials made this structure. NEP89 quenched the two films, and PET-MAD relaxed them, and then, with every mass set to 25 u, melted the middle of the stack at 5000 K, held it at 3200 K for 4.5 ps, cooled it to 1400 K in 9 ps and then to 100 K, and relaxed it. r²SCAN at 500 eV (PAW, Γ point, dipole correction) then relaxed it for up to 12 steps, towards 0.12 eV/Å. Atoms tagged 0 stayed where the potentials put them, and those tagged 2 moved as one body. The undoped stacks' and crystalline oxides' values were calculated beforehand in the DFT code, with the same PAW files. A threshold shift is the vacuum step of a blank, which is the same stack with a layer of HfO₂, less this stack's. In trials with C alone, no chain of bonds joined the silica to the hafnia in 12 of 16 cells. The shift of such a cell is that of two separate faces with the oxide between them, and not of a bonded gate stack. About half of the carbon was free CO₂.", "check_against_measurements": "This method missed its check: for six elements, differences between mean shifts were 0.32 V off, where 0.25 was allowed and predicting no change gives 0.44. That supports a large change's direction, and not its size. The other quantities are unchecked. No measured shift was compared for Ag. No measured shift was compared for C.", "limits": "There is no silicon channel, gate metal or fixed charge, and the layer was put at the interface by hand. The potentials have no explicit long-range electrostatics. PET-MAD's energies favour large dipoles more than r²SCAN's do, so it probably exaggerates differences between layers. The slab's free faces can set its gap. The melt's height is fixed by an assumed volume for each oxide, which the added thickness mostly repeats.", "note": "This is one small glass. Its step scatters from glass to glass by 0.6 to 1.2 V, depending on the layer, so only the mean of many is a prediction. A state's shares are as the DFT code divides it among the atoms, and another division would give other shares.", "zero_of_the_shifts": "The blank only adds HfO₂ to HfO₂, which should shift nothing, yet its vacuum step lies 0.26 ± 0.05 V from that of the stack with no layer, for an unknown cause. So the zero of these shifts is unsure by about that much, and those from the blank were mostly more negative than the measured ones.", "threshold_shift_of_all_cells_V": {"mean": -0.906, "standard_error": 0.093, "cells": 125, "mean_from_the_stack_with_no_layer": -0.631}, "r2SCAN": {"vacuum_step_hafnia_less_silica_eV": -1.427, "slab_gap_eV": 2.555, "highest_filled_state_shares": {"Si": 0.0, "O": 0.38, "Hf": 0.03, "C": 0.0, "Ag": 0.59}, "lowest_empty_state_shares": {"Si": 0.02, "O": 0.42, "Hf": 0.04, "C": 0.01, "Ag": 0.51}, "threshold_shift_V": 0.576, "largest_force_left_eV_per_angstrom": 0.818, "dopants": {"Ag": {"effective_coordination_number": 3.66, "oxygen_bond_angstrom": 2.37, "share_of_its_oxygens_on_Si": 0.22, "share_of_its_oxygens_on_Hf": 0.72}, "C": {"effective_coordination_number": 2.48, "oxygen_bond_angstrom": 1.221, "share_of_its_oxygens_on_Si": 0.0, "share_of_its_oxygens_on_Hf": 0.4}}, "Si_O_Si_bridges": 48, "oxygens_on_one_Si": 1, "O_O_bonds": 0}, "structure_from_the_learned_potentials": {"cell_angstrom": [10.5, 10.5, 29.0], "elements": "Si O Si O O O O O O Si O O O O Si Si O Si O Si O O O O Si O Si Si O O Si O O Si Si Si O O O Si O Si O O O Si Si Si Si O O O O O O O O O O O Si Si O O Si O O Si O O O O O O O Hf Hf O O Hf O O O Hf O O Hf O Hf O O Hf O Hf O O Hf Hf O O Hf O O Hf O O O O Hf Hf Hf O O O O O Hf O Hf O O O O O O O O Hf Hf O O O Hf Hf Hf O O O O O O Hf Hf O O C Ag O O O C Ag Ag O Ag Ag O Ag O", "tags": "000101000011010100011110011110011111011001010010000110010001110111100011112121111121212121212111112212112121222211122122222112111221221212221222111111111111111", "positions_angstrom": [[9.522, 5.212, 6.443], [1.116, 10.161, 7.654], [8.882, 2.516, 6.437], [1.548, 9.878, 11.738], [2.77, 6.05, 5.611], [8.195, 2.995, 12.426], [8.828, 3.955, 5.66], [6.67, 3.954, 9.009], [2.35, 8.626, 5.729], [1.227, 9.735, 6.064], [0.522, 7.465, 12.462], [9.259, 5.486, 12.53], [7.623, 1.512, 6.17], [4.558, 8.372, 10.002], [9.323, 7.994, 6.383], [3.385, 4.434, 9.185], [2.025, 3.406, 5.348], [4.542, 7.228, 8.894], [2.175, 1.933, 7.399], [2.712, 0.39, 11.179], [8.552, 1.234, 10.516], [0.775, 1.87, 9.557], [2.394, 1.921, 11.601], [5.944, 7.46, 8.075], [6.15, 8.318, 6.695], [4.108, 10.302, 11.742], [9.51, 7.019, 11.974], [10.288, 8.058, 9.426], [2.79, 0.31, 9.55], [8.635, 5.38, 7.811], [1.447, 2.0, 5.942], [7.413, 9.45, 10.783], [6.169, 2.154, 10.953], [7.224, 9.199, 12.536], [9.268, 4.029, 11.758], [1.356, 2.853, 10.74], [1.71, 0.561, 5.221], [4.267, 3.12, 9.49], [5.779, 8.394, 12.366], [3.375, 7.465, 6.179], [9.518, 6.581, 5.601], [7.532, 1.669, 11.706], [7.717, 8.217, 6.275], [4.241, 5.77, 9.554], [3.365, 7.484, 7.805], [2.111, 4.739, 6.325], [1.642, 8.252, 11.573], [8.258, 4.146, 8.786], [6.875, 0.624, 7.336], [3.033, 4.495, 7.62], [9.944, 7.774, 7.889], [7.295, 0.451, 12.77], [0.24, 3.365, 11.79], [5.924, 9.937, 6.788], [8.842, 2.826, 8.034], [9.864, 9.568, 9.809], [4.935, 7.755, 5.724], [0.576, 4.932, 6.823], [10.242, 9.147, 5.695], [1.316, 7.889, 9.999], [8.409, 10.268, 9.803], [5.795, 2.662, 9.452], [5.98, 1.523, 8.328], [9.424, 7.029, 10.362], [4.448, 8.707, 11.564], [8.925, 4.316, 10.224], [8.559, 8.135, 12.63], [1.67, 0.915, 8.552], [10.326, 1.927, 6.065], [8.086, 10.448, 8.181], [2.066, 4.182, 10.111], [3.135, 7.845, 12.064], [10.341, 6.703, 18.008], [6.933, 4.437, 18.146], [1.426, 4.698, 23.774], [7.048, 8.233, 16.041], [8.431, 6.143, 22.244], [7.102, 9.046, 14.26], [5.37, 9.225, 16.663], [10.334, 7.76, 19.704], [4.875, 1.078, 20.093], [1.362, 1.113, 20.088], [6.674, 2.307, 21.768], [10.247, 2.526, 19.606], [1.42, 2.255, 23.712], [6.66, 1.134, 17.45], [3.175, 3.55, 23.351], [1.594, 3.516, 19.338], [6.676, 3.557, 23.355], [10.256, 1.349, 17.967], [4.929, 9.949, 23.771], [3.241, 2.233, 19.594], [10.173, 7.55, 21.753], [3.118, 7.504, 19.613], [8.601, 1.31, 20.039], [3.158, 0.792, 18.123], [1.254, 10.354, 18.394], [5.157, 0.001, 18.238], [6.679, 10.277, 21.958], [8.432, 9.955, 23.769], [8.402, 0.307, 18.178], [3.179, 5.021, 21.959], [1.364, 6.328, 20.137], [6.431, 7.871, 19.724], [10.176, 10.276, 21.947], [9.867, 9.479, 18.898], [3.174, 2.3, 21.763], [5.374, 4.947, 12.728], [4.929, 0.892, 22.249], [10.179, 8.804, 23.337], [1.427, 0.889, 22.236], [10.168, 2.304, 21.757], [6.563, 7.0, 17.93], [8.395, 9.471, 16.655], [8.378, 6.798, 19.886], [8.427, 2.262, 23.72], [4.929, 6.14, 22.247], [2.423, 8.762, 17.422], [3.181, 8.802, 23.341], [6.689, 7.555, 21.762], [3.183, 7.549, 21.758], [3.181, 10.273, 21.95], [4.923, 4.701, 23.779], [5.5, 2.981, 13.953], [3.06, 6.1, 18.175], [1.429, 7.507, 23.706], [6.989, 9.662, 19.128], [1.183, 5.121, 18.177], [8.372, 5.767, 17.959], [8.439, 7.511, 23.719], [6.678, 5.028, 21.965], [8.243, 6.513, 16.08], [8.427, 0.896, 22.242], [1.428, 6.135, 22.24], [5.078, 5.24, 17.977], [4.922, 2.258, 23.724], [4.294, 3.548, 18.62], [4.934, 7.508, 23.717], [8.428, 4.706, 23.776], [10.178, 5.022, 21.955], [4.953, 6.349, 20.065], [6.684, 8.805, 23.347], [10.175, 3.551, 23.347], [1.43, 9.949, 23.761], [4.977, 5.41, 16.033], [5.445, 3.971, 13.346], [6.694, 0.76, 15.163], [1.937, 8.079, 15.323], [1.052, 4.604, 16.31], [4.613, 8.828, 19.384], [1.754, 8.832, 16.3], [4.123, 7.42, 15.676], [10.105, 5.732, 15.117], [9.692, 4.264, 18.696], [9.856, 8.688, 14.758], [3.02, 4.746, 15.643], [0.853, 9.777, 16.31], [6.753, 2.859, 19.607], [1.616, 8.874, 19.794]]}, "structure_after_r2SCAN": {"cell_angstrom": [10.5, 10.5, 29.0], "elements": "Si O Si O O O O O O Si O O O O Si Si O Si O Si O O O O Si O Si Si O O Si O O Si Si Si O O O Si O Si O O O Si Si Si Si O O O O O O O O O O O Si Si O O Si O O Si O O O O O O O Hf Hf O O Hf O O O Hf O O Hf O Hf O O Hf O Hf O O Hf Hf O O Hf O O Hf O O O O Hf Hf Hf O O O O O Hf O Hf O O O O O O O O Hf Hf O O O Hf Hf Hf O O O O O O Hf Hf O O C Ag O O O C Ag Ag O Ag Ag O Ag O", "tags": "000101000011010100011110011110011111011001010010000110010001110111100011112121111121212121212111112212112121222211122122222112111221221212221222111111111111111", "positions_angstrom": [[9.522, 5.212, 6.443], [1.116, 10.161, 7.654], [8.882, 2.516, 6.437], [1.533, 9.889, 11.755], [2.77, 6.05, 5.611], [8.226, 3.006, 12.409], [8.828, 3.955, 5.66], [6.67, 3.954, 9.009], [2.35, 8.626, 5.729], [1.227, 9.735, 6.064], [0.524, 7.483, 12.473], [9.245, 5.512, 12.508], [7.623, 1.512, 6.17], [4.563, 8.386, 9.988], [9.323, 7.994, 6.383], [3.384, 4.436, 9.184], [2.025, 3.406, 5.348], [4.542, 7.228, 8.894], [2.175, 1.933, 7.399], [2.695, 0.406, 11.187], [8.586, 1.261, 10.463], [0.777, 1.88, 9.548], [2.381, 1.934, 11.601], [5.944, 7.46, 8.075], [6.15, 8.318, 6.695], [4.095, 10.32, 11.733], [9.494, 7.034, 11.971], [10.295, 8.057, 9.427], [2.776, 0.307, 9.559], [8.635, 5.38, 7.811], [1.447, 2.0, 5.942], [7.371, 9.498, 10.729], [6.186, 2.168, 10.935], [7.247, 9.24, 12.479], [9.283, 4.067, 11.753], [1.352, 2.868, 10.733], [1.71, 0.561, 5.221], [4.263, 3.121, 9.478], [5.773, 8.448, 12.363], [3.375, 7.465, 6.179], [9.518, 6.581, 5.601], [7.571, 1.706, 11.646], [7.717, 8.217, 6.275], [4.239, 5.774, 9.559], [3.365, 7.484, 7.805], [2.111, 4.739, 6.325], [1.644, 8.266, 11.57], [8.258, 4.146, 8.786], [6.875, 0.624, 7.336], [3.033, 4.495, 7.62], [9.944, 7.774, 7.889], [7.349, 0.495, 12.7], [0.249, 3.392, 11.786], [5.924, 9.937, 6.788], [8.842, 2.826, 8.034], [9.863, 9.564, 9.815], [4.935, 7.755, 5.724], [0.576, 4.932, 6.823], [10.242, 9.147, 5.695], [1.329, 7.913, 9.997], [8.418, 10.284, 9.785], [5.791, 2.668, 9.442], [5.98, 1.523, 8.328], [9.465, 7.01, 10.352], [4.445, 8.734, 11.544], [8.939, 4.31, 10.212], [8.546, 8.179, 12.524], [1.67, 0.915, 8.552], [10.326, 1.927, 6.065], [8.086, 10.448, 8.181], [2.063, 4.195, 10.103], [3.141, 7.853, 12.038], [11.157, 7.563, 17.848], [7.696, 5.297, 17.869], [2.211, 5.626, 23.573], [7.734, 8.996, 16.0], [9.216, 7.071, 22.042], [7.155, 9.15, 14.183], [6.136, 10.148, 16.569], [11.14, 8.678, 19.477], [5.654, 2.014, 19.919], [2.143, 1.994, 19.86], [7.46, 3.236, 21.567], [11.035, 3.388, 19.396], [2.205, 3.183, 23.51], [7.441, 2.068, 17.368], [3.96, 4.479, 23.149], [2.369, 4.424, 19.194], [7.461, 4.486, 23.153], [11.041, 2.254, 17.728], [5.714, 10.877, 23.569], [4.013, 3.147, 19.386], [10.958, 8.478, 21.552], [3.928, 8.407, 19.433], [9.406, 2.158, 19.808], [3.956, 1.712, 17.917], [2.061, 11.272, 18.082], [5.949, 0.925, 18.09], [7.464, 11.206, 21.756], [9.217, 10.883, 23.567], [9.197, 1.187, 17.896], [3.964, 5.95, 21.757], [2.17, 7.259, 19.954], [7.216, 8.771, 19.547], [10.961, 11.205, 21.746], [10.666, 10.318, 18.504], [3.959, 3.228, 21.561], [6.177, 5.288, 12.895], [5.714, 1.82, 22.047], [10.964, 9.732, 23.135], [2.212, 1.817, 22.034], [10.953, 3.232, 21.555], [7.318, 7.849, 17.786], [9.023, 10.488, 16.177], [9.177, 7.687, 19.709], [9.212, 3.19, 23.519], [5.714, 7.068, 22.046], [3.201, 9.725, 17.005], [3.966, 9.731, 23.139], [7.474, 8.484, 21.56], [3.968, 8.477, 21.557], [3.966, 11.202, 21.749], [5.708, 5.629, 23.577], [5.939, 3.599, 14.455], [3.854, 7.046, 17.98], [2.214, 8.435, 23.505], [7.857, 10.49, 18.876], [2.011, 6.016, 17.997], [9.174, 6.592, 17.839], [9.224, 8.44, 23.518], [7.463, 5.956, 21.764], [9.119, 7.422, 16.021], [9.212, 1.824, 22.041], [2.213, 7.063, 22.038], [5.848, 6.149, 17.746], [5.707, 3.186, 23.523], [5.007, 4.461, 18.36], [5.719, 8.436, 23.516], [9.214, 5.634, 23.574], [10.963, 5.95, 21.753], [5.735, 7.244, 19.878], [7.469, 9.733, 23.145], [10.96, 4.48, 23.145], [2.215, 10.877, 23.56], [5.788, 6.488, 15.845], [6.072, 4.458, 13.682], [7.032, 1.327, 14.968], [2.6, 9.141, 14.902], [1.885, 5.512, 16.139], [5.42, 9.749, 19.256], [2.504, 9.871, 15.922], [4.833, 8.411, 14.899], [11.063, 6.918, 15.009], [10.494, 5.125, 18.495], [10.528, 9.687, 14.597], [3.816, 5.828, 15.396], [1.64, 10.853, 15.981], [7.583, 3.798, 19.414], [2.425, 9.776, 19.456]]}, "run_times": ["melt and quench of 2 cells with the learned potential PET-MAD, 64 runs (159 atoms): 2,135 to 7,452 s each on 4 vCPUs (AMD EPYC, Intel Xeon).", "r²SCAN relaxation, 126 runs (159 atoms): 114 to 886 s each on 16 vCPUs (AMD EPYC, Intel Xeon).", "HSE06 single point, 4 runs (159 atoms): 567 to 666 s each on 16 vCPUs (AMD EPYC, Intel Xeon)."]}